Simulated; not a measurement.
{"formula": "RbCuMgTe2", "space_group": "Cmme", "property": "relaxed structure and formation energy", "method": {"name": "r²SCAN+rVV10", "program": "dft"}, "notes": ["A learned potential took the relaxation's first steps, and DFT finished it. No distortion of lower symmetry was looked for, except any that an order of spins or orbitals brings, so the crystal may be unstable against one.", "The values with spin–orbit coupling rest on a further run, with no atom moved. All the others leave it out.", "The hull is built from a list of measured and predicted phases of these elements, in the same method. Most of those were relaxed by a learned potential and then loosely by DFT, which in a few left the potential's cell as it was.", "In our tests the cohesive energies of 22 transition metals missed by 0.4 eV per atom on average, and a compound carries its elements' errors in proportion.", "The formation energy is relative to bcc Rb, fcc Cu, hcp Mg and trigonal Te.", "Our list of phases has no other structure of this formula, so none was compared.", "r²SCAN+rVV10 puts Cu's and Ag's filled d levels too high, so such a compound's gap is typically 0.6 to 1.1 eV too narrow, and can close."], "values": {"formation_energy_eV_per_atom": -0.795, "energy_above_hull_meV_per_atom": 81, "cohesive_energy_eV_per_atom": 3.15, "band_gap_eV": 2.3, "gap_is_direct": false, "least_direct_gap_eV": 2.33, "density_g_per_cm3": 4.44, "volume_Å3_per_atom": 32.05, "magnetic_order": "none", "formation_energy_with_spin_orbit_eV_per_atom": -0.787, "band_gap_with_spin_orbit_eV": 2.23, "least_direct_gap_with_spin_orbit_eV": 2.31, "dimensions_of_bonding": 3, "is_polar": false, "nearest_neighbours_Å": {"Cu–Te": 2.43, "Mg–Te": 2.82, "Rb–Te": 3.76}, "neighbours": {"Rb": "8 Te (2 at 3.76, 2 at 3.81 and 4 at 3.92 Å) [RbTe₈ cube]", "Cu": "2 Te at 2.43 Å (180° apart)", "Mg": "4 Te at 2.82 Å [MgTe₄ tetrahedron, angles 104 to 117°]", "Te": "1 Cu at 2.43 Å, 2 Mg at 2.82 Å and 4 Rb (1 at 3.76, 1 at 3.81 and 2 at 3.92 Å)"}, "shortest_distances_of_other_pairs_Å": {"Cu–Cu": 3.32, "Mg–Mg": 3.32, "Cu–Mg": 3.58}, "lowest_mixture_of_other_formulas": [{"formula": "Rb2Mg3Te4", "space_group": "Ibam", "share_of_atoms": 0.6, "formation_energy_eV_per_atom": -1.181, "structure_is_by_analogy": true}, {"formula": "RbCu2Te2", "space_group": "I4/mmm", "share_of_atoms": 0.333, "formation_energy_eV_per_atom": -0.502, "structure_is_from": "OQMD"}, {"formula": "Cu", "share_of_atoms": 0.067}], "energy_above_that_mixture_meV_per_atom": 81}, "structure": {"cell": {"a": 6.644, "b": 15.23, "c": 6.335}, "sites": [["Rb", "4g", 0, 0.25, 0.2357], ["Cu", "4c", 0, 0, 0], ["Mg", "4b", 0.25, 0, 0.5], ["Te", "8m", 0, 0.114, 0.7315]], "relaxed_in": "r²SCAN+rVV10", "before_relaxation": {"source": "a guess, made by putting other elements into a known structure and scaling its cell", "space_group": "Cmme", "cell": {"a": 6.904, "b": 15.44, "c": 6.327}, "sites": [["Rb", "4g", 0, 0.25, 0.2312], ["Cu", "4c", 0, 0, 0], ["Mg", "4b", 0.25, 0, 0.5], ["Te", "8m", 0, 0.109, 0.7221]]}}, "notes_on_the_results": {"notes": ["Through its 4 Te, Mg shares edges with 2 Mg. That count leaves out Rb and Cu.", "No moments survive from a start with parallel spins.", "The band gap is indirect, from the zone-boundary point k = (0, 0, 0.5) to Γ. The least direct gap lies at Γ. Here k is in the reciprocal axes of the conventional cell."], "on_the_method": {"known_error": "On compounds with a large volume per atom in our tests, it missed measured formation enthalpies by 0.06 eV per atom and volumes by 1.7% on average. Its competing phases and elements may have used any of our builds. Put on one zero, their energies agreed within 0.13 meV per atom in nine of ten, but about one magnetic run in fifty ended in another state."}}, "run_times": {"relaxation_and_ground_state": ["The learned potential PET-MAD, first guess at the structure, which DFT may not use (10 atoms): 18 s on 4 vCPUs (AMD EPYC).", "r²SCAN+rVV10 single point, 3 runs (10 atoms): from 8 s (3×3×3 k-mesh) to 19 s (36 k-points, spin-polarised) on 4 vCPUs (Intel Xeon), summing to 45 s.", "r²SCAN+rVV10 relaxation (10 atoms, 36 k-points, 5 steps): 20 s on 4 vCPUs (Intel Xeon).", "r²SCAN+rVV10 single point with band energies (10 atoms, 36 k-points, bands at 51 k-points): 8 s on 16 vCPUs (Intel Xeon).", "r²SCAN+rVV10 single point with band energies (10 atoms, 36 k-points, bands at 29 k-points): 23 s on 4 vCPUs (Intel Xeon).", "r²SCAN+rVV10+SOC single point with band energies (10 atoms, 3×3×3 k-mesh, bands at 9 k-points): 16 s on 16 vCPUs (Intel Xeon).", "Together these used 13 vCPU-minutes."]}}